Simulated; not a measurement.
{"film": "amorphous GeO₂", "guest": "Co", "method": "Plane-wave PAW DFT in our DFT code, at Γ, in fixed periodic cells with one added atom of the guest. Many starts were proposed by a learned potential, and r²SCAN found every structure here, with a cutoff of 330 eV, coarse grids and a held total spin. Energies are single points at those structures, with a free spin and the program's search for lower electronic states, in r²SCAN, r²SCAN+rVV10 and PBEsol at 570 eV, and in HSE06 and DD-PBE0 at 510 eV. (The cutoffs are smooth, and the program's warnings quote their upper ends, 10% higher.) Another method may prefer another site, spin or path than r²SCAN's. DD-PBE0 is PBE0 with 1/ε∞ of exact exchange, here 0.4. A full shell with a wide gap was tested for a magnetic state only in r²SCAN. There is no spin–orbit coupling, and no thermal or zero-point term. A cell's highest filled and lowest empty Kohn–Sham levels are given where they lie at the guest, shifted for its images, which can put them outside the gap.", "cells": "The film is modelled by 6 periodic cells, with no surface, which were chosen from 11 for a low energy and a wide gap. First the learned potential PET-MAD-S 1.6 quenched them from the melt at a median rate of about 60 K/ps, with springs to keep hot anions from pairing. r²SCAN, in an earlier build of our DFT code, then aged each by keeping whichever of over 100 local disturbances lowered it, and r²SCAN+rVV10 relaxed it to zero stress. This record uses 2 of them.", "check_against_measurements": "We found no measured energy of solution or charge level to check these against. Ten ions' bonds in silica, two silicate glasses and As₂Se₃ were a mean of 3.7% from those in X-ray absorption, and mostly too long, which missed our mark of 3%. The measured ions have compensating charges nearby, which these lack, and six are in a glass of another composition.", "known_errors": "Cells scatter by a median 0.14 eV, and in 10 trials another seed's first search moved the stablest energy by a mean of 0.15 eV (each about 6% of a typical one), and at worst by 0.65 eV. In cells four times as large, 9 energies at charge +1 moved by a mean of 0.02 eV (about 1%), 16 at +2 by 0.10 eV (2%), and 10 at higher charges by 0.25 eV (5%), and at worst by 0.53 eV. About a tenth of charged sites have a potential that is centred away from the guest, and can be further off. VASP's r²SCAN, at the same structures, differed from 21 energies of solution by a mean of 0.04 eV (1.5%). A search twice as hard found a site over 0.1 eV lower for 16 of 81 charges, and ended that much higher for 3. Real films have rarer and deeper sites, and other defects, than a few small cells do, and their density may differ.", "film_alone": {"atoms_in_a_cell": {"Ge": 36, "O": 72}, "density_g_per_cm3": 3.45, "r²SCAN_permittivity_at_Γ_as_a_median_of_three_cells": {"static": 5.12, "optical": 2.5}, "gap_at_Γ_eV": {"r²SCAN": 4.08, "r²SCAN+rVV10": 4.04, "PBEsol": 3.39, "HSE06": 5.33, "DD-PBE0": 7.73}}, "definitions": "An energy of solution is that of moving one atom from its own crystal (ferromagnetic hcp Co, relaxed in each semilocal method on a dense mesh), or from the vacuum, to the lowest site found in a cell. Any electrons go to or from the middle of that method's gap. A real contact sets another Fermi level, and each eV higher adds the charge × 1 eV, so a negative energy needn't mean that the metal dissolves. A charge is the whole cell's, and needn't be the guest's oxidation state. Its images are corrected by Kumagai and Oba's scheme. Charges from −1 to +3 were tried. A learned potential relaxed over 100 starts in a cell, in its voids and its bonds, and at each charge r²SCAN relaxed the lowest few and some others. The guest replaces no atom, so a slow reaction with the film could end lower. A charge has values only if r²SCAN leaves no loose electron, hole or spin in the film in at least half of the cells, though the film's own bonds may take up or give a pair of electrons. A level under 0 or over the gap lies in a band. Two of the film's atoms count as bonded up to 0.33 Å over their covalent radii's sum, unless both are Si, Ge, B or P and they share two or more N, O or C neighbours. A bond is listed as broken or made only if their distance also changes by over 0.5 Å, and a metal's contacts with metals, Si or Ge aren't listed.", "stablest_charge_at_mid-gap": {"r²SCAN": "+2", "r²SCAN+rVV10": "+2", "PBEsol": "+2", "HSE06": "+2", "DD-PBE0": "+2"}, "its_mean_energy_of_solution_eV": {"from_its_crystal": {"r²SCAN": 0.18, "r²SCAN+rVV10": 0.13, "PBEsol": 1.28}, "from_the_free_atom": {"r²SCAN": -4.45, "r²SCAN+rVV10": -4.77, "PBEsol": -4.54, "HSE06": -4.5, "DD-PBE0": -5.0}}, "references'_moments_μB": {"the_free_atom": 3.0, "an_atom_of_its_crystal": {"r²SCAN": 1.8, "r²SCAN+rVV10": 1.7, "PBEsol": 1.6}}, "mean_charge_levels_over_the_valence_edge_eV": {"r²SCAN": {"+3/+2": -0.38, "+2/0": 2.22}, "r²SCAN+rVV10": {"+3/+2": -0.35, "+2/0": 2.23}, "PBEsol": {"+3/+2": -0.06, "+2/+1": 1.8, "+1/0": 1.99}, "HSE06": {"+3/+2": -0.16, "+2/0": 3.16}, "DD-PBE0": {"+3/+2": 0.76, "+2/0": 4.68}}, "methods_agree_on": {"the_stablest_charge": true, "the_sign_from_its_crystal": true, "the_sign_from_the_free_atom": true}, "by_charge": {"0": {"mean_from_its_crystal_eV": {"r²SCAN": 0.55, "r²SCAN+rVV10": 0.55, "PBEsol": 1.67}, "mean_from_the_free_atom_eV": {"r²SCAN": -4.08, "r²SCAN+rVV10": -4.34, "PBEsol": -4.15, "HSE06": -3.52, "DD-PBE0": -3.37}, "r²SCAN_lowest_sites": {"cell 1": {"from_its_crystal_eV": 0.58, "film's_bonds_changed": {"broken": {"Ge–O": 1}}, "neighbours_Å": "O 1.83, O 2.04, O 2.05, O 2.15", "guest's_Bader_charge_e": 1.38, "cell's_moment_μB": 3.0, "guest's_Hirshfeld_moment_μB": 2.67, "highest_filled_level": {"over_the_film's_valence_edge_eV": 2.24, "share_on_the_guest": 0.78}, "atoms_within_3.6_Å_of_the_guest_xyz": "O 0.47 1.62 -0.70; O -1.70 0.45 1.03; O -0.63 -1.82 0.68; O 1.85 -0.55 0.93; O 1.17 -1.06 -2.42; Ge -1.69 -1.10 2.20; O -0.12 -0.59 2.99; Ge 0.26 2.15 -2.30; Ge 1.43 -1.21 2.58; Ge -0.89 -3.32 -0.17; O -1.26 1.49 -2.90; Ge -3.06 1.53 0.78; Ge 3.49 -0.02 0.53; O -0.94 -2.90 -1.88"}, "cell 2": {"from_its_crystal_eV": 0.51, "film's_bonds_changed": {"broken": {"Ge–O": 1}}, "neighbours_Å": "O 1.87, O 2.00, O 2.06, O 2.14, O 2.32", "guest's_Bader_charge_e": 1.38, "cell's_moment_μB": 3.0, "guest's_Hirshfeld_moment_μB": 2.63, "highest_filled_level": {"over_the_film's_valence_edge_eV": 2.53, "share_on_the_guest": 0.8}, "atoms_within_3.6_Å_of_the_guest_xyz": "O 0.10 -1.82 -0.41; O 1.70 1.00 -0.34; O -0.66 1.95 -0.10; O 0.43 -0.16 2.09; O -2.02 -0.44 1.06; O 0.13 0.92 -2.42; Ge 0.73 2.38 -1.39; Ge -1.11 -1.01 2.45; Ge -0.78 -3.05 0.41; Ge -2.06 2.51 0.77; Ge 3.30 0.33 -0.44; Ge -3.15 -1.45 0.11; O -3.11 -0.62 -1.41; O -0.88 -2.71 2.17"}}}, "+1": {"mean_from_its_crystal_eV": {"r²SCAN": 0.6, "r²SCAN+rVV10": 0.57, "PBEsol": 1.38}, "mean_from_the_free_atom_eV": {"r²SCAN": -4.03, "r²SCAN+rVV10": -4.32, "PBEsol": -4.44, "HSE06": -3.54, "DD-PBE0": -3.45}, "r²SCAN_lowest_sites": {"cell 1": {"from_its_crystal_eV": 0.5, "charge_correction_in_that_eV": 0.31, "film's_bonds_changed": "none", "neighbours_Å": "O 2.02, O 2.04, O 2.09, O 2.14, O 2.20, Ge 2.43", "guest's_Bader_charge_e": 0.98, "cell's_moment_μB": 2.0, "guest's_Hirshfeld_moment_μB": 2.03, "highest_filled_level": {"over_the_film's_valence_edge_eV": 2.07, "share_on_the_guest": 0.85}, "atoms_within_3.6_Å_of_the_guest_xyz": "O -0.74 1.51 1.12; O 0.74 -1.58 -1.05; O 1.09 -0.52 1.70; O -0.47 0.72 -1.96; O -1.68 -1.35 0.46; Ge 2.25 -0.47 -0.78; Ge -2.21 0.43 -2.14; O 3.03 0.74 0.33; Ge -2.08 2.35 0.27; O -2.88 1.17 -0.71; Ge 2.43 0.64 1.96; Ge 0.61 -2.02 2.51; O 2.27 0.22 -2.40; Ge 0.58 -3.23 -0.45; Ge 0.74 0.31 -3.22; Ge -2.26 -2.41 -0.88; Ge -2.36 -1.41 2.11; Ge -0.08 2.33 2.60; O -2.52 -1.29 -2.19"}, "cell 2": {"from_its_crystal_eV": 0.69, "charge_correction_in_that_eV": 0.32, "film's_bonds_changed": "none", "neighbours_Å": "O 2.04, O 2.07, O 2.10, O 2.33", "guest's_Bader_charge_e": 0.9, "cell's_moment_μB": 2.0, "guest's_Hirshfeld_moment_μB": 2.04, "highest_filled_level": {"over_the_film's_valence_edge_eV": 2.88, "share_on_the_guest": 0.79}, "atoms_within_3.6_Å_of_the_guest_xyz": "O -1.52 0.71 -1.17; O -0.96 0.23 1.81; O 1.70 1.22 0.07; O 1.34 -0.60 -1.81; Ge 2.47 0.73 -1.45; Ge 1.00 2.89 0.19; O -0.03 -2.20 2.14; Ge -1.21 1.96 2.10; Ge -1.90 2.42 -0.72; O 0.32 2.81 1.81; O -0.33 3.21 -0.93; Ge -0.90 -1.02 3.09; Ge -1.72 0.50 -2.95; O -2.42 2.43 0.93"}}}, "+2": {"mean_from_its_crystal_eV": {"r²SCAN": 0.18, "r²SCAN+rVV10": 0.13, "PBEsol": 1.28}, "mean_from_the_free_atom_eV": {"r²SCAN": -4.45, "r²SCAN+rVV10": -4.77, "PBEsol": -4.54, "HSE06": -4.5, "DD-PBE0": -5.0}, "r²SCAN_lowest_sites": {"cell 1": {"from_its_crystal_eV": 0.02, "charge_correction_in_that_eV": 1.19, "film's_bonds_changed": "none", "neighbours_Å": "O 1.97, O 2.03, O 2.04, O 2.05, O 2.13", "guest's_Bader_charge_e": 1.4, "cell's_moment_μB": 3.0, "guest's_Hirshfeld_moment_μB": 2.66, "highest_filled_level": {"over_the_film's_valence_edge_eV": -0.25, "share_on_the_guest": 0.82}, "lowest_empty_level": {"over_the_film's_valence_edge_eV": 1.96, "share_on_the_guest": 0.88}, "atoms_within_3.6_Å_of_the_guest_xyz": "O -0.49 1.62 1.01; O 1.11 -0.48 1.63; O -1.46 -1.38 0.37; O 1.13 -1.44 -0.92; O -0.16 0.67 -2.01; O -2.51 1.15 -0.79; O 2.77 0.77 0.01; Ge 2.69 -0.57 -1.12; Ge -1.92 0.45 -2.28; Ge -1.82 2.46 0.12; Ge 2.55 0.59 1.75; Ge 0.81 -2.03 2.45; Ge -1.98 -2.41 -1.03; Ge -2.16 -1.46 2.04; Ge 0.91 -3.18 -0.51; Ge 0.19 2.40 2.50; O -2.26 -1.26 -2.31; Ge 0.96 0.33 -3.38"}, "cell 2": {"from_its_crystal_eV": 0.34, "charge_correction_in_that_eV": 1.17, "film's_bonds_changed": "none", "neighbours_Å": "O 1.97, O 2.06, O 2.08, O 2.10, O 2.14", "guest's_Bader_charge_e": 1.4, "cell's_moment_μB": 3.0, "guest's_Hirshfeld_moment_μB": 2.68, "highest_filled_level": {"over_the_film's_valence_edge_eV": -0.42, "share_on_the_guest": 0.84}, "lowest_empty_level": {"over_the_film's_valence_edge_eV": 1.85, "share_on_the_guest": 0.88}, "atoms_within_3.6_Å_of_the_guest_xyz": "O 0.28 -1.93 0.26; O 1.75 1.08 -0.10; O 0.33 0.67 1.95; O -0.94 -0.16 -1.86; O -2.09 -0.03 0.46; Ge -2.52 0.44 -1.24; Ge 1.56 1.88 1.52; O 1.45 -0.97 -2.59; Ge -1.31 -2.86 0.38; Ge 1.69 -2.43 1.33; O 2.86 -1.16 1.11; Ge -0.19 -1.45 -2.94; Ge 3.30 0.08 -0.07; O -2.49 -2.28 -0.76; O -2.61 2.19 -1.05"}}}, "+3": {"mean_from_its_crystal_eV": {"r²SCAN": 2.6, "r²SCAN+rVV10": 2.5, "PBEsol": 3.03}, "mean_from_the_free_atom_eV": {"r²SCAN": -2.03, "r²SCAN+rVV10": -2.4, "PBEsol": -2.79, "HSE06": -1.68, "DD-PBE0": -1.89}, "r²SCAN_lowest_sites": {"cell 1": {"from_its_crystal_eV": 2.78, "charge_correction_in_that_eV": 2.58, "film's_bonds_changed": "none", "neighbours_Å": "O 1.85, O 1.89, O 1.93, O 1.98, O 1.99, O 2.03", "guest's_Bader_charge_e": 1.57, "cell's_moment_μB": 0.0, "lowest_empty_level": {"over_the_film's_valence_edge_eV": 0.14, "share_on_the_guest": 0.69}, "atoms_within_3.6_Å_of_the_guest_xyz": "O 0.69 -0.51 1.64; O 0.78 -1.48 -0.86; O -0.75 1.54 0.89; O -1.61 -1.11 0.30; O 1.85 0.72 -0.09; O -0.41 0.70 -1.86; Ge 2.34 -0.63 -1.22; Ge 2.14 0.57 1.74; Ge -2.17 0.54 -2.28; Ge -2.10 2.45 0.05; O -2.92 1.25 -0.87; Ge 0.53 -3.24 -0.39; Ge 0.42 -2.06 2.55; Ge -2.24 -2.25 -1.04; Ge -2.41 -1.26 1.97; Ge -0.15 2.41 2.42; Ge 0.63 0.46 -3.37; O 1.59 2.04 2.44; O 2.24 -0.01 -2.81"}, "cell 2": {"from_its_crystal_eV": 2.41, "charge_correction_in_that_eV": 2.15, "film's_bonds_changed": {"broken": {"Ge–O": 1}, "made": {"Ge–O": 2}}, "neighbours_Å": "O 1.72, O 2.02, O 2.06, O 2.07, O 2.13", "guest's_Bader_charge_e": 1.65, "cell's_moment_μB": 4.0, "guest's_Hirshfeld_moment_μB": 2.97, "lowest_empty_level": {"over_the_film's_valence_edge_eV": -0.03, "share_on_the_guest": 0.65}, "atoms_within_3.6_Å_of_the_guest_xyz": "O -0.91 0.33 -1.42; O -1.17 -0.93 1.36; O 1.90 0.17 0.77; O 0.07 1.74 1.11; O 0.83 -1.96 0.06; Ge 1.43 1.21 2.17; Ge 2.47 -1.51 0.58; O 0.41 -1.96 -2.53; Ge 0.13 -3.01 -1.20; Ge -2.24 -2.29 0.73; Ge -0.88 -0.58 3.14; O 0.72 0.11 3.30; Ge -1.09 0.97 -3.11; O -1.46 -3.21 -0.55"}}}}, "charges_with_no_value": {"−1": "In r²SCAN an electron lies in the film, away from the guest, in most or all of the cells."}, "doubts": ["Some of these results are doubtful; see the notes after them."], "notes_on_the_results": {"doubts": ["At charge +3 in cell 1, the state in DD-PBE0 has a moment of about 4 μB, but the structure was found with 0.", "At charge +3, the cells' sites rank quite differently in DD-PBE0 than in r²SCAN, so the mean there is probably too high, and its levels unsure."]}, "run_times": ["the guest's starting places, by geometry alone, 2 runs: 11 s each on 4 vCPUs (Intel Xeon).", "relaxations with a learned potential, and not DFT, 20 runs (109 atoms): 4 to 25 s each on one shared H100.", "relaxations at each charge, in r²SCAN at the searches' cutoff, in our DFT code, 2 runs (109 atoms): 327 to 389 s each on one H100.", "single points in r²SCAN, then r²SCAN+rVV10, then PBEsol, with the search for lower states, in our DFT code, 10 runs (108 to 109 atoms): 54 to 1,650 s each on 8 vCPUs (AMD EPYC, AMD EPYC 9755).", "single points in HSE06, then DD-PBE0, with the search for lower states, in our DFT code, 2 runs (108 atoms): 15 s each on one H200.", "single points in HSE06, then DD-PBE0, with the search for lower states, in our DFT code, 8 runs (109 atoms): 43 to 127 s each on one H100.", "relaxations of the film with the guest taken out, in r²SCAN at the searches' cutoff, in our DFT code, 2 runs (108 atoms): 354 to 379 s each on 4 vCPUs (AMD EPYC 9755).", "the free atom in r²SCAN, in our DFT code (1 atoms): 367 s on 8 vCPUs (AMD EPYC).", "the free atom in r²SCAN+rVV10, in our DFT code (1 atoms): 169 s on 8 vCPUs (AMD EPYC).", "the free atom in PBEsol, in our DFT code (1 atoms): 37 s on 8 vCPUs (AMD EPYC).", "the free atom in HSE06, in our DFT code (1 atoms): 197 s on 8 vCPUs (AMD EPYC).", "the free atom in DD-PBE0, in our DFT code (1 atoms): 289 s on 8 vCPUs (Intel Xeon).", "the guest's own crystal, relaxed in r²SCAN, in our DFT code (2 atoms): 24 s on 8 vCPUs (AMD EPYC).", "the guest's own crystal, relaxed in r²SCAN+rVV10, in our DFT code (2 atoms): 17 s on 8 vCPUs (AMD EPYC).", "the guest's own crystal, relaxed in PBEsol, in our DFT code (2 atoms): 10 s on 8 vCPUs (AMD EPYC)."]}